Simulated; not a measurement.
{"title": "Ga dissolved in TiB₂", "series": ["Ga in conducting borides, oxides and phosphides, between the sites", "Ga in conducting borides, oxides and phosphides, on a metal's site", "Ga in conducting borides, oxides and phosphides, on a non-metal's site", "Guests in TiB₂, between the sites", "Guests in TiB₂, on the B site", "Guests in TiB₂, on the Ti site"], "method": "Plane-wave PAW DFT in our DFT code, in a neutral periodic cell of the ideal crystal, of fixed size, at 0 K, with no zero-point energy or spin–orbit coupling. The learned potential PET-OMat-S 1.0 proposed starting structures, and gives none of the values. r²SCAN relaxed them with quicker settings: a 2×2×2 k-mesh, a smearing of 0.2 eV, coarser grids, larger cores for a host's late metals, and plane waves that fade out around 390 eV. r²SCAN's energies are single points at those structures, on a 6×6×5 mesh (interpolated from a coarser one) with that cutoff at 390 eV and a search for lower electronic and magnetic states, and are extrapolated from a smearing of 0.1 eV to none. PBEsol, RPBE and optB86b-vdW gave single points on the coarse mesh, with spin only where r²SCAN has moments and with those structures stretched to each one's own lattice, and take r²SCAN's correction for the mesh.", "definitions": "A solution energy is that of putting one guest atom in the crystal, and is positive where that costs energy. The guest comes from orthorhombic (α) Ga. A removed host atom goes to a reservoir at either of two limits. Each is where the host meets that pure element (hexagonal close-packed Ti; α-rhombohedral B) or, if that comes first, where the other element's vacancies cost nothing. Each method has its own limits, which are named as in r²SCAN. These are outer bounds, which ignore antisites, the host's other compounds and any that the guest would form. A relaxation volume is by how much the defect would swell the crystal at a fixed shape (which the bulk modulus also assumes), from the cell's pressure. The strain energy is roughly what that swelling would take off the solution energy, and hasn't been taken off. A route's highest saddle includes the making of any vacancy, and so is its activation energy in equilibrium, along its easiest direction. Routes and sites that aren't listed aren't compared, and may be lower.", "known_errors": "These solution energies haven't been checked against measurements. Interstitials' barriers in compounds haven't been checked against measurements. In compounds, activation energies were on average 51% off the measured ones, and 9 of 10 were too high. That misses our mark for the values. In tests, a final mesh 1.6 times as dense moved 9 solution energies by 0.03 eV on average (0.9% of their size, and 0.06 eV at most). Cells of twice the size moved 15 solution energies by 0.05 eV on average (1.4% of their size, and 0.19 eV at most). VASP in our DFT code's place moved 9 solution energies by 0.01 eV on average (0.3% of their size, and 0.03 eV at most).", "doubts": ["Some of these results are doubtful; see the notes after them."], "host": {"name": "TiB₂", "structure": "AlB₂ type", "space_group": "P6/mmm (191)", "r²SCAN lattice constants, Å": [3.025, 3.025, 3.222], "r²SCAN bulk modulus, GPa": 263, "supercell": "192 sites, at least 12.1 Å from their images", "formation energy, eV per atom": {"r²SCAN": -1.12, "PBEsol": -1.13, "RPBE": -1.04, "optB86b-vdW": -1.1}, "r²SCAN mean Bader charges, e": {"Ti": 1.54, "B": -0.77}, "r²SCAN chemical potentials, in eV from the pure elements'": {"Ti-rich": {"Ti": 0.0, "B": -1.68}, "B-rich": {"Ti": -3.36, "B": 0.0}}}, "sites": {"on the Ti site": {"solution energy, eV": {"against pure Ti": {"r²SCAN": 5.62, "PBEsol": 5.51, "RPBE": 5.33, "optB86b-vdW": 5.51}, "Ti-rich": {"r²SCAN": 5.62, "PBEsol": 5.51, "RPBE": 5.33, "optB86b-vdW": 5.51}, "B-rich": {"r²SCAN": 2.25, "PBEsol": 2.12, "RPBE": 2.23, "optB86b-vdW": 2.22}}, "agreement": "r²SCAN, PBEsol, RPBE and optB86b-vdW put its value against pure Ti from 5.33 to 5.62 eV, a spread of 5% of r²SCAN's value.", "in r²SCAN": {"guest's nearest atoms' distances, Å": {"B": [2.39, 2.39, 2.4, 2.4, 2.4, 2.4, 2.4, 2.4, 2.4, 2.4, 2.4, 2.4], "Ti": [3.01, 3.01, 3.01, 3.01, 3.01, 3.01]}, "guest's Bader charge, e": 1.22, "guest's Bader volume, Å³": 9.0, "guest's moment, μB": 0.0, "relaxation volume, Å³": 1.0, "those distances in the perfect crystal, Å": {"B": [2.38, 2.38, 2.38, 2.38, 2.38, 2.38, 2.38, 2.38, 2.38, 2.38, 2.38, 2.38], "Ti": [3.02, 3.02, 3.02, 3.02, 3.02, 3.02]}, "guest's distance from the site, Å": 0.01, "largest move of a host atom, Å": 0.04, "strain energy of the fixed cell, eV": 0.0, "atoms around the guest (x y z from it, Å)": "B 0.00 -1.74 1.64; B -1.51 -0.87 1.64; B -1.51 0.88 1.64; B 0.00 -1.74 -1.64; B 1.52 -0.87 1.64; B -1.51 -0.87 -1.64; B -1.51 0.88 -1.64; B 0.00 1.75 1.64; B 1.52 -0.87 -1.64; B 1.51 0.88 1.64; B 0.00 1.75 -1.64; B 1.52 0.88 -1.64; Ti -1.50 -2.60 0.00; Ti -3.01 0.00 0.00; Ti 1.51 -2.60 0.00; Ti -1.50 2.61 0.00; Ti 3.01 0.00 0.00; Ti 1.51 2.61 0.00; Ti 0.00 0.00 3.26; Ti 0.00 0.00 -3.26"}}, "on the B site": {"solution energy, eV": {"against pure B": {"r²SCAN": 4.14, "PBEsol": 4.11, "RPBE": 4.2, "optB86b-vdW": 4.14}, "Ti-rich": {"r²SCAN": 2.46, "PBEsol": 2.42, "RPBE": 2.65, "optB86b-vdW": 2.5}, "B-rich": {"r²SCAN": 4.14, "PBEsol": 4.11, "RPBE": 4.2, "optB86b-vdW": 4.14}}, "agreement": "r²SCAN, PBEsol, RPBE and optB86b-vdW put its value against pure B from 4.11 to 4.20 eV, a spread of 2% of r²SCAN's value.", "in r²SCAN": {"guest's nearest atoms' distances, Å": {"B": [1.93, 1.93, 1.93], "Ti": [2.46, 2.46, 2.46, 2.46, 2.46, 2.46]}, "guest's Bader charge, e": -0.5, "guest's Bader volume, Å³": 12.1, "guest's moment, μB": 0.0, "relaxation volume, Å³": 11.3, "those distances in the perfect crystal, Å": {"B": [1.75, 1.75, 1.75]}, "guest's distance from the site, Å": 0.0, "largest move of a host atom, Å": 0.19, "strain energy of the fixed cell, eV": 0.06, "atoms around the guest (x y z from it, Å)": "B 0.00 -1.93 0.00; B 1.67 0.97 0.00; B -1.67 0.97 0.00; Ti -1.57 -0.91 1.66; Ti 1.57 -0.91 1.66; Ti 0.00 1.82 1.66; Ti 1.57 -0.91 -1.66; Ti -1.57 -0.91 -1.66; Ti 0.00 1.82 -1.66; B 1.53 -2.65 0.00; B -1.53 -2.65 0.00; B 3.07 0.00 0.00; B -3.07 0.00 0.00; B 1.53 2.66 0.00; B -1.53 2.66 0.00; B 0.00 0.00 3.21; B 0.00 0.00 -3.22"}}, "added, as an interstitial": {"solution energy, eV": {"r²SCAN": 9.32, "PBEsol": 9.1, "RPBE": 9.13, "optB86b-vdW": 9.11}, "agreement": "r²SCAN, PBEsol, RPBE and optB86b-vdW put it from 9.10 to 9.32 eV, a spread of 2% of r²SCAN's value.", "in r²SCAN": {"form": "The guest is on a site of B, 0.02 Å from its centre. An atom of B (2.1 Å from the guest) lies off the sites, 1.69 Å from an atom of B.", "guest's nearest atoms' distances, Å": {"B": [1.94, 1.95, 1.95, 2.05], "Ti": [2.45, 2.46, 2.48, 2.48]}, "guest's Bader charge, e": -0.18, "guest's Bader volume, Å³": 11.2, "guest's moment, μB": 0.0, "relaxation volume, Å³": 20.2, "atoms around the guest (x y z from it, Å)": "B 1.68 0.97 -0.02; B -1.67 0.99 0.03; B 0.02 -1.95 0.03; B 1.04 0.60 -1.66; Ti -1.57 -0.90 -1.65; Ti -1.56 -0.90 1.67; Ti 1.58 -0.91 1.68; Ti 0.00 1.82 1.68; Ti 1.70 -1.19 -1.61; Ti -0.18 2.07 -1.61; B -3.06 0.01 0.02; B -1.52 -2.65 0.02; B 1.53 2.70 0.05; B 3.10 -0.03 0.05; B 1.55 -2.69 0.07; B -1.56 2.69 0.07; B 0.04 0.02 -3.13; B 0.01 0.00 3.23; B -3.02 -1.74 0.02", "strain energy of the fixed cell, eV": 0.21}}}, "compared": {"Ti-rich": {"lowest of these sites": {"r²SCAN": "B site", "PBEsol": "B site", "RPBE": "B site", "optB86b-vdW": "B site"}, "each route's highest saddle over the guest on its lowest site, eV": {"as an interstitial": {"r²SCAN": 9.89, "PBEsol": 9.57, "RPBE": 9.33, "optB86b-vdW": 9.42}, "by Ti vacancies": {"r²SCAN": 13.32, "PBEsol": 13.84, "RPBE": 12.36, "optB86b-vdW": 13.2}}, "lowest of these routes": {"r²SCAN": "as an interstitial", "PBEsol": "as an interstitial", "RPBE": "as an interstitial", "optB86b-vdW": "as an interstitial"}}, "B-rich": {"lowest of these sites": {"r²SCAN": "Ti site", "PBEsol": "Ti site", "RPBE": "Ti site", "optB86b-vdW": "Ti site"}, "each route's highest saddle over the guest on its lowest site, eV": {"as an interstitial": {"r²SCAN": 10.09, "PBEsol": 9.87, "RPBE": 9.75, "optB86b-vdW": 9.7}, "by Ti vacancies": {"r²SCAN": 6.8, "PBEsol": 7.36, "RPBE": 6.56, "optB86b-vdW": 6.9}}, "lowest of these routes": {"r²SCAN": "by Ti vacancies", "PBEsol": "by Ti vacancies", "RPBE": "by Ti vacancies", "optB86b-vdW": "by Ti vacancies"}}}, "notes_on_the_results": {"doubts": ["The route as an interstitial has doubts, which its own record lists.", "The route by Ti vacancies has doubts, which its own record lists."]}, "run_times": ["r²SCAN relaxation of the perfect supercell, in our DFT code (192 atoms): 76 s on 16 vCPUs (AMD EPYC).", "r²SCAN single points at the full cutoff, on the fine mesh with a search for lower electronic states, and on the coarse mesh, in our DFT code (192 atoms): 831 s on 16 vCPUs (Intel Xeon).", "single points in PBEsol, RPBE, optB86b-vdW, in our DFT code (192 atoms): 170 s on 8 vCPUs (AMD EPYC).", "relaxations of a reference crystal or molecule in each functional, in our DFT code, 8 runs (2 to 36 atoms): 6 to 217 s each on 8 vCPUs (AMD EPYC, Intel Xeon).", "a search for single sites' forms with the learned potential PET-OMat-S 1.0, which only proposes structures, 2 runs (192 atoms): 116 to 129 s each on 4 vCPUs (AMD EPYC).", "r²SCAN relaxations of one site, in our DFT code, 2 runs (192 atoms): 105 to 132 s each on 8 vCPUs (AMD EPYC 9755, Intel Xeon 6975P-C).", "r²SCAN single points at the full cutoff, on the fine mesh with a search for lower electronic states, and on the coarse mesh, in our DFT code, 7 runs (192 to 193 atoms): 29 to 42 s each on one H100.", "single points in PBEsol, RPBE, optB86b-vdW, in our DFT code, 3 runs (192 to 193 atoms): 13 to 27 s each on one H100.", "a search for forms and paths with the learned potential PET-OMat-S 1.0, which only proposes structures (193 atoms): 3,100 s on 8 vCPUs (AMD EPYC).", "a stretch of the search for the lowest path, which is many r²SCAN relaxations and elastic bands, in our DFT code (193 atoms): 957 s on one H100."]}